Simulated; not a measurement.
{"material": "amorphous SiO₂/largely crystalline HfO₂ with an oxide layer of 75% Ce and 25% Ga", "family": "dipole layers between amorphous silica and largely crystalline hafnia", "design": {"dopant": "Ce", "codopant": "Ga", "share": 25}, "added_cations_1e14_per_cm2": {"Ce": 5.44, "Ga": 1.81}, "method": "Learned potentials made this structure. NEP89 quenched the two films, and PET-MAD relaxed them, and then, with every mass set to 25 u, melted the middle of the stack at 5000 K, held it at 3200 K for 4.5 ps, cooled it to 1400 K in 9 ps and then to 100 K, and relaxed it. r²SCAN at 500 eV (PAW, Γ point, dipole correction) then relaxed it for up to 12 steps, towards 0.12 eV/Å. Atoms tagged 0 stayed where the potentials put them, and those tagged 2 moved as one body. The undoped stacks' and crystalline oxides' values were calculated beforehand in the DFT code, with the same PAW files. A threshold shift is the vacuum step of a blank, which is the same stack with a layer of HfO₂, less this stack's.", "check_against_measurements": "This method missed its check: for six elements, differences between mean shifts were 0.32 V off, where 0.25 was allowed and predicting no change gives 0.44. That supports a large change's direction, and not its size. The other quantities are unchecked. No measured shift was compared for Ce. No measured shift was compared for Ga.", "limits": "There is no silicon channel, gate metal or fixed charge, and the layer was put at the interface by hand. The potentials have no explicit long-range electrostatics. PET-MAD's energies favour large dipoles more than r²SCAN's do, so it probably exaggerates differences between layers. The slab's free faces can set its gap. The melt's height is fixed by an assumed volume for each oxide, which the added thickness mostly repeats.", "note": "This is one small glass. Its step scatters from glass to glass by 0.6 to 1.2 V, depending on the layer, so only the mean of many is a prediction. A state's shares are as the DFT code divides it among the atoms, and another division would give other shares.", "zero_of_the_shifts": "The blank only adds HfO₂ to HfO₂, which should shift nothing, yet its vacuum step lies 0.26 ± 0.05 V from that of the stack with no layer, for an unknown cause. So the zero of these shifts is unsure by about that much, and those from the blank were mostly more negative than the measured ones.", "threshold_shift_of_all_cells_V": {"mean": -0.463, "standard_error": 0.065, "cells": 123, "mean_from_the_stack_with_no_layer": -0.201}, "left_out_of_the_mean_because": "the gap was under 0.2 eV", "r2SCAN": {"vacuum_step_hafnia_less_silica_eV": -2.419, "slab_gap_eV": 0.026, "highest_filled_state_shares": {"O": 0.96, "Si": 0.03, "Hf": 0.0, "Ce": 0.0, "Ga": 0.0}, "lowest_empty_state_shares": {"O": 0.03, "Si": 0.0, "Hf": 0.0, "Ce": 0.97, "Ga": 0.0}, "threshold_shift_V": 0.894, "largest_force_left_eV_per_angstrom": 0.086, "dopants": {"Ce": {"effective_coordination_number": 4.81, "oxygen_bond_angstrom": 2.238, "share_of_its_oxygens_on_Si": 0.52, "share_of_its_oxygens_on_Hf": 0.41}, "Ga": {"effective_coordination_number": 3.91, "oxygen_bond_angstrom": 1.863, "share_of_its_oxygens_on_Si": 0.5, "share_of_its_oxygens_on_Hf": 0.33}}, "Si_O_Si_bridges": 42, "oxygens_on_one_Si": 13, "O_O_bonds": 0}, "structure_from_the_learned_potentials": {"cell_angstrom": [10.5, 10.5, 29.0], "elements": "O Si Si O O O Si O O O O Si O Si Si O Si Si O O O Si Si O O O O O O O O O Si O O O Si Si O O O Si O O O O Si O Si O Si O O O O Si O O Si Si O O Si Si O O Si O Si O O O Hf O O Hf O O Hf O O O Hf Hf Hf O O Hf O O Hf O O Hf O O O Hf O O O O O O Hf Hf O O O O O O O O O O O Hf Hf O O O O O O Hf Hf O O Hf O O Hf Hf Hf O O O O Hf O Hf Hf Hf O Ce O Ce O O Ce O O O O O O O Ce Ce O Ce Ga O Ga O O", "tags": "11011110011110101111101110110111100101000000001100000110011111001001000012212211222112212211122211111112211121121222122111212212221122222111122111111111111111111111111", "positions_angstrom": [[1.211, 2.443, 9.696], [1.639, 8.027, 9.343], [0.545, 3.571, 8.759], [2.248, 3.801, 11.852], [0.176, 4.663, 9.847], [9.077, 2.459, 14.53], [4.317, 2.552, 15.173], [4.433, 6.752, 5.172], [5.133, 9.379, 5.668], [10.155, 10.129, 10.468], [4.88, 5.515, 9.422], [10.198, 5.944, 10.651], [0.786, 1.304, 14.845], [8.955, 9.348, 6.809], [5.335, 9.749, 12.942], [5.259, 4.156, 5.228], [1.599, 4.85, 12.913], [9.998, 9.786, 12.03], [2.488, 5.974, 13.735], [7.667, 2.765, 12.09], [8.948, 5.174, 11.576], [8.358, 6.497, 8.062], [2.478, 10.08, 11.576], [3.83, 1.244, 14.347], [3.979, 3.982, 14.512], [4.256, 7.725, 7.609], [8.776, 6.439, 9.628], [9.481, 8.338, 12.584], [6.817, 6.023, 7.986], [9.152, 6.38, 17.982], [5.895, 2.695, 15.57], [7.828, 4.177, 16.639], [7.651, 1.132, 11.824], [9.848, 2.943, 7.785], [9.446, 10.3, 8.023], [5.339, 9.439, 14.528], [4.066, 5.213, 5.606], [1.558, 2.421, 11.292], [5.896, 3.523, 7.638], [5.955, 1.586, 5.713], [10.474, 4.151, 5.495], [6.244, 3.152, 6.092], [1.408, 8.662, 7.846], [2.59, 8.597, 5.605], [10.284, 9.016, 5.883], [8.441, 7.936, 7.382], [7.602, 4.239, 11.349], [7.979, 0.978, 10.231], [6.064, 0.06, 6.326], [7.864, 3.404, 5.906], [1.165, 8.214, 6.312], [2.559, 4.74, 5.158], [1.379, 4.453, 7.662], [7.903, 8.93, 10.022], [2.548, 1.164, 11.356], [1.242, 4.994, 6.11], [0.971, 6.608, 6.141], [2.583, 6.701, 9.263], [0.082, 2.492, 13.946], [8.796, 10.21, 9.547], [6.255, 0.527, 12.418], [7.114, 4.082, 9.824], [9.262, 3.897, 6.57], [3.867, 6.323, 8.399], [2.333, 9.169, 10.263], [5.434, 0.229, 7.826], [4.122, 8.143, 6.011], [0.374, 7.395, 10.134], [6.134, 4.733, 8.7], [9.126, 5.378, 7.212], [7.634, 10.082, 6.169], [3.843, 5.244, 7.205], [3.771, 2.21, 18.465], [5.57, 7.726, 22.025], [5.568, 10.449, 21.832], [0.523, 2.474, 18.516], [9.069, 7.725, 22.023], [7.321, 5.24, 23.786], [0.474, 8.109, 17.613], [0.382, 6.752, 15.967], [9.072, 10.449, 21.832], [0.318, 2.799, 23.836], [9.069, 3.947, 23.413], [9.07, 5.313, 19.766], [7.342, 7.823, 18.12], [3.818, 5.24, 23.786], [9.067, 2.475, 22.023], [3.893, 7.561, 18.253], [3.818, 8.048, 23.838], [7.319, 2.798, 23.842], [9.1, 10.362, 19.589], [7.349, 1.099, 20.06], [7.379, 6.476, 20.186], [9.07, 9.196, 23.415], [0.32, 8.048, 23.838], [0.32, 10.49, 23.789], [5.734, 6.403, 18.199], [1.86, 5.309, 19.732], [2.51, 8.757, 14.556], [2.37, 9.036, 17.683], [9.34, 1.326, 18.047], [7.409, 9.124, 19.742], [9.082, 9.132, 17.821], [0.318, 5.24, 23.786], [2.07, 3.946, 23.413], [9.601, 5.156, 16.309], [3.83, 6.112, 20.029], [5.523, 8.868, 18.038], [7.319, 10.489, 23.789], [3.772, 1.08, 20.189], [7.372, 0.71, 16.39], [9.071, 5.2, 21.829], [5.158, 3.626, 18.59], [2.07, 10.448, 21.832], [5.57, 5.2, 21.83], [5.57, 2.475, 22.026], [7.552, 3.996, 19.476], [5.57, 3.946, 23.413], [7.319, 6.611, 22.313], [8.744, 5.434, 14.522], [5.739, 6.169, 14.524], [0.375, 9.343, 15.907], [2.07, 2.474, 22.024], [0.329, 1.114, 20.196], [3.819, 2.799, 23.839], [3.819, 1.36, 22.314], [5.797, 5.148, 19.698], [7.32, 8.048, 23.84], [2.068, 5.2, 21.83], [2.07, 9.196, 23.414], [0.256, 6.45, 20.264], [3.794, 8.976, 19.862], [0.318, 6.61, 22.312], [5.57, 9.196, 23.415], [0.318, 1.36, 22.313], [2.069, 7.726, 22.022], [3.819, 10.49, 23.79], [2.364, 3.543, 18.975], [7.334, 7.967, 16.163], [2.108, 10.135, 19.68], [1.975, 1.019, 18.143], [7.318, 1.36, 22.315], [3.819, 6.611, 22.312], [5.62, 10.167, 19.666], [1.952, 6.607, 18.225], [7.064, 4.275, 14.457], [1.091, 9.788, 12.524], [0.862, 7.731, 14.09], [0.771, 3.998, 14.052], [3.406, 2.293, 16.503], [2.51, 0.079, 15.669], [0.17, 3.668, 16.97], [6.026, 8.418, 12.272], [0.3, 2.176, 12.318], [4.066, 7.129, 16.184], [6.602, 5.148, 12.221], [0.398, 9.108, 19.506], [0.058, 3.971, 19.754], [9.11, 0.26, 15.794], [7.545, 7.372, 11.478], [8.857, 0.318, 12.658], [7.106, 2.427, 17.864], [3.962, 5.771, 14.865], [0.674, 5.94, 12.109], [5.723, 7.851, 15.366], [5.403, 1.006, 18.173], [3.837, 9.719, 12.33]]}, "structure_after_r2SCAN": {"cell_angstrom": [10.5, 10.5, 29.0], "elements": "O Si Si O O O Si O O O O Si O Si Si O Si Si O O O Si Si O O O O O O O O O Si O O O Si Si O O O Si O O O O Si O Si O Si O O O O Si O O Si Si O O Si Si O O Si O Si O O O Hf O O Hf O O Hf O O O Hf Hf Hf O O Hf O O Hf O O Hf O O O Hf O O O O O O Hf Hf O O O O O O O O O O O Hf Hf O O O O O O Hf Hf O O Hf O O Hf Hf Hf O O O O Hf O Hf Hf Hf O Ce O Ce O O Ce O O O O O O O Ce Ce O Ce Ga O Ga O O", "tags": "11011110011110101111101110110111100101000000001100000110011111001001000012212211222112212211122211111112211121121222122111212212221122222111122111111111111111111111111", "positions_angstrom": [[1.275, 2.482, 9.67], [1.667, 8.066, 9.335], [0.545, 3.571, 8.759], [2.41, 3.953, 11.722], [0.163, 4.68, 9.828], [9.24, 2.791, 14.444], [4.485, 2.806, 14.9], [4.433, 6.752, 5.172], [5.133, 9.379, 5.668], [10.209, 10.273, 10.439], [4.873, 5.496, 9.417], [10.224, 6.0, 10.593], [0.938, 1.578, 14.797], [8.955, 9.348, 6.809], [5.414, 10.003, 12.936], [5.259, 4.156, 5.228], [1.782, 5.033, 12.766], [10.104, 9.999, 12.008], [2.664, 6.21, 13.515], [7.748, 2.936, 12.062], [9.022, 5.255, 11.582], [8.358, 6.497, 8.062], [2.594, 10.208, 11.493], [3.938, 1.562, 14.014], [4.143, 4.279, 14.355], [4.256, 7.725, 7.609], [8.769, 6.479, 9.632], [9.603, 8.555, 12.578], [6.817, 6.023, 7.986], [9.252, 6.701, 17.785], [6.074, 2.902, 15.261], [7.891, 4.536, 16.439], [7.736, 1.312, 11.795], [9.848, 2.943, 7.785], [9.446, 10.3, 8.023], [5.261, 9.776, 14.544], [4.066, 5.213, 5.606], [1.705, 2.553, 11.236], [5.896, 3.523, 7.638], [5.955, 1.586, 5.713], [10.474, 4.151, 5.495], [6.244, 3.152, 6.092], [1.408, 8.662, 7.846], [2.59, 8.597, 5.605], [10.284, 9.016, 5.883], [8.441, 7.936, 7.382], [7.667, 4.374, 11.27], [8.031, 1.091, 10.209], [6.064, 0.06, 6.326], [7.864, 3.404, 5.906], [1.165, 8.214, 6.312], [2.559, 4.74, 5.158], [1.379, 4.453, 7.662], [7.956, 9.029, 10.069], [2.693, 1.29, 11.285], [1.242, 4.994, 6.11], [0.971, 6.608, 6.141], [2.605, 6.731, 9.291], [0.25, 2.756, 13.886], [8.831, 10.298, 9.545], [6.335, 0.762, 12.406], [7.176, 4.103, 9.776], [9.262, 3.897, 6.57], [3.867, 6.323, 8.399], [2.362, 9.222, 10.249], [5.434, 0.229, 7.826], [4.122, 8.143, 6.011], [0.357, 7.466, 10.071], [6.134, 4.733, 8.7], [9.126, 5.378, 7.212], [7.634, 10.082, 6.169], [3.843, 5.244, 7.205], [3.947, 2.553, 18.224], [5.747, 8.102, 21.809], [5.746, 10.825, 21.616], [0.703, 2.817, 18.331], [9.246, 8.102, 21.808], [7.498, 5.616, 23.57], [0.68, 8.434, 17.434], [0.558, 7.007, 15.858], [9.249, 10.825, 21.616], [0.496, 3.175, 23.62], [9.247, 4.323, 23.197], [9.254, 5.648, 19.567], [7.521, 8.174, 17.926], [3.996, 5.616, 23.571], [9.245, 2.851, 21.808], [4.07, 7.886, 18.077], [3.996, 8.424, 23.623], [7.496, 3.174, 23.626], [9.287, 10.704, 19.39], [7.527, 1.468, 19.841], [7.563, 6.828, 19.979], [9.248, 9.572, 23.199], [0.497, 8.424, 23.622], [0.498, 10.866, 23.573], [5.933, 6.736, 17.986], [2.036, 5.644, 19.526], [2.633, 8.899, 14.376], [2.562, 9.377, 17.49], [9.519, 1.639, 17.852], [7.582, 9.489, 19.536], [9.275, 9.443, 17.641], [0.496, 5.616, 23.571], [2.247, 4.322, 23.197], [9.688, 5.495, 16.13], [4.019, 6.458, 19.812], [5.688, 9.201, 17.85], [7.496, 10.865, 23.573], [3.944, 1.459, 19.973], [7.564, 1.01, 16.221], [9.248, 5.576, 21.613], [5.338, 3.963, 18.374], [2.248, 10.825, 21.616], [5.747, 5.576, 21.615], [5.747, 2.851, 21.81], [7.739, 4.342, 19.256], [5.747, 4.322, 23.198], [7.496, 6.987, 22.097], [8.884, 5.808, 14.339], [5.905, 6.486, 14.356], [0.54, 9.593, 15.709], [2.247, 2.85, 21.808], [0.497, 1.481, 19.994], [3.997, 3.175, 23.624], [3.996, 1.736, 22.099], [5.988, 5.484, 19.476], [7.497, 8.424, 23.625], [2.246, 5.576, 21.614], [2.247, 9.572, 23.198], [0.43, 6.811, 20.034], [3.97, 9.331, 19.679], [0.496, 6.986, 22.096], [5.748, 9.572, 23.199], [0.495, 1.736, 22.098], [2.246, 8.102, 21.806], [3.997, 10.866, 23.574], [2.54, 3.922, 18.66], [7.498, 8.342, 15.956], [2.296, 10.499, 19.478], [2.148, 1.373, 17.951], [7.496, 1.736, 22.099], [3.996, 6.987, 22.097], [5.787, 10.517, 19.463], [2.138, 6.956, 18.045], [7.21, 4.549, 14.296], [1.205, 10.002, 12.474], [0.982, 7.879, 13.923], [0.996, 4.228, 13.966], [3.646, 2.468, 16.256], [2.745, 0.29, 15.399], [0.209, 3.998, 16.826], [6.26, 8.674, 12.49], [0.457, 2.362, 12.279], [4.22, 7.396, 16.032], [6.644, 5.327, 12.076], [0.588, 9.474, 19.316], [0.268, 4.316, 19.594], [9.296, 0.509, 15.645], [7.648, 7.521, 11.557], [8.966, 0.533, 12.643], [7.301, 2.738, 17.668], [4.129, 6.072, 14.667], [0.759, 6.053, 12.003], [5.857, 8.152, 15.231], [5.584, 1.345, 17.972], [3.982, 9.834, 12.197]]}, "run_times": ["melt and quench of 2 cells with the learned potential PET-MAD, 64 runs (167 atoms): 2,063 to 5,001 s each on 4 vCPUs (AMD EPYC, Intel Xeon).", "r²SCAN relaxation, 128 runs (167 atoms): 434 to 13,799 s each on 16 vCPUs (AMD EPYC, Intel Xeon).", "HSE06 single point, 4 runs (167 atoms): 563 to 1,136 s each on 16 vCPUs (AMD EPYC, Intel Xeon)."]}